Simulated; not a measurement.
{"material": "amorphous Si₆₂B₃₁Al₇ oxide", "nominal_atomic_percent": {"Al": 2.49, "B": 11.03, "O": 64.41, "Si": 22.06}, "how_its_cells_were_made": "The learned potential PET-MAD-S 1.6 cooled 6 melts of about 101 atoms (starting temperature 4300 to 4500 K) at 120 K/ps, with its pressure corrected to DFT's, to 45% of their starting temperature, and then to 300 K in a few ps. VASP, in r²SCAN+rVV10 without spin, then relaxed each glass's atoms and volume at 0 K. Springs kept the hot anions from pairing. So fast a quench leaves more disorder than a real glass has, and the composition may really crystallise or unmix.", "cells": 6, "density": {"method": "The volume that VASP's r²SCAN+rVV10 gave after the learned potential's quench.", "known_error": "It was 4% from the measured density (root mean square) in 45 oxide glasses and dense films.", "g_per_cm3": 2.17}, "thermal_conductivity": {"method": "Calculated by the harmonic theory of Allen and Feldman, in r²SCAN+rVV10 without spin, by our plane-wave PAW DFT code. That relaxed each cell's atoms again at its volume, to 0.003 eV/Å, and found its force constants by perturbation theory, at 500 eV and Γ. They were interpolated to 4×4×4 wavevectors, with the long-ranged forces of the Born charges. A mode's diffusivity sums its couplings to the others by the heat flux, and we gave that sum's delta function a Gaussian's standard deviation of 1.6 to 1.7 meV, which is four spacings of the lower half of the modes. The modes have Bose–Einstein statistics, and the structure is frozen at every temperature. Anharmonicity, the long free paths of sound waves, any electrons' heat and a film's interfaces are left out.", "known_error": "It usually reads low, and it failed its check on films. For about 55 bulk oxide glasses at room temperature, it gave a median 0.8 of the measured value, and 0.65 to 1.1 for eight in ten. About a quarter of those were measured as diffusivities, which we multiplied by our own heat capacities. For 19 oxide and nitride films the median was 0.8 too, but that range was 0.5 to 1.6, and it predicted the changes between one laboratory's films no better than assuming none. In–Zn and In–Ga–Zn oxides read 0.45 to 0.75, and no oxide of Hf or Zr could be checked. Other temperatures are nearly unchecked, and the cold values can be much lower still, as Si₃N₄'s was at 100 K.", "numerical_tests": "In tests on three to fourteen oxide cells each, other k-points, a higher cutoff or HSE06 moved the value at 300 K by under 2%. Twice the atoms moved Al₂O₃'s by 2%, and SiO₂'s by −1 ± 8%. VASP's force constants, with our own sum, agreed within 3% in two cells.", "at_300_k_w_per_m_k": 0.804, "its_standard_error_over_the_cells": 0.03, "by_cell_at_300_k_w_per_m_k": {"1": 0.764, "2": 0.722, "3": 0.742, "4": 0.854, "5": 0.87, "6": 0.869}, "thermal_diffusivity_at_300_k_mm2_per_s": 0.478, "by_temperature_w_per_m_k": {"100 K": 0.4, "150 K": 0.551, "200 K": 0.66, "250 K": 0.741, "300 K": 0.804, "400 K": 0.892, "500 K": 0.95, "600 K": 0.99}}, "minimum_thermal_conductivity": {"method": "Cahill and Pohl's formula, for comparison, with the speeds of sound from Voigt's averages of VASP's r²SCAN+rVV10 elastic constants. For those a learned potential proposed how the ions follow a strain.", "known_error": "For about 75 oxides and nitrides, the value at 300 K was a median 1.0 times the measured one, and 0.7 to 1.6 for eight in ten. Such cells' Young's moduli average about a fifth under the measured ones, so the speeds are probably a tenth low.", "longitudinal_and_transverse_speeds_km_per_s": [5.41, 3.22], "at_300_k_w_per_m_k": 1.0, "at_high_temperature_w_per_m_k": 1.1}, "thermodynamics": {"method": "Our harmonic sums over the same r²SCAN+rVV10 modes of our DFT code, at constant volume.", "known_error": "They weren't checked against measurements. They leave out anharmonicity, expansion, the glass transition and the configurational entropy.", "heat_capacity_j_per_g_k": {"100 K": 0.284, "150 K": 0.435, "200 K": 0.565, "250 K": 0.677, "300 K": 0.773, "400 K": 0.924, "500 K": 1.03, "600 K": 1.11}, "vibrational_entropy_at_300_k_j_per_k_and_mole_of_atoms": 14.0, "zero_point_energy_mev_per_atom": 111.0}, "vibrations": {"method": "Our sums over the same harmonic r²SCAN+rVV10 modes and Allen–Feldman diffusivities of our DFT code, with the cells pooled. A participation ratio is 1 where all atoms share a mode's energy equally.", "known_error": "They weren't checked against measurements. In four cells of various glasses, VASP's wavenumbers agreed within about 5 cm⁻¹ (root mean square). So small a cell describes the lowest band poorly, and overstates a localised mode's participation ratio.", "columns": ["per cent of the modes", "their mean diffusivity in mm²/s", "per cent of the conductivity at 300 K", "their mean participation ratio at Γ", "per cent of the infrared intensity at Γ, by the Born charges of every cell"], "by_wavenumber_per_cm": {"0 to 100": [7.0, 0.802, 20.3, 0.46, 0.0], "100 to 200": [11.0, 0.66, 25.5, 0.45, 0.2], "200 to 300": [10.7, 0.532, 18.6, 0.43, 0.8], "300 to 400": [11.4, 0.44, 14.7, 0.44, 2.9], "400 to 500": [10.2, 0.326, 8.5, 0.42, 6.8], "500 to 600": [5.7, 0.262, 3.2, 0.36, 3.2], "600 to 700": [7.1, 0.299, 3.7, 0.27, 3.8], "700 to 800": [6.3, 0.315, 2.7, 0.3, 3.9], "800 to 900": [5.2, 0.135, 0.8, 0.2, 4.6], "900 to 1000": [4.5, 0.088, 0.3, 0.15, 7.6], "1000 to 1100": [5.6, 0.139, 0.5, 0.13, 22.0], "1100 to 1200": [6.4, 0.238, 0.7, 0.18, 15.7], "1200 to 1300": [3.0, 0.136, 0.1, 0.09, 7.5], "1300 to 1400": [3.0, 0.244, 0.2, 0.09, 11.5], "1400 to 1500": [2.5, 0.258, 0.1, 0.09, 8.3], "1500 to 1600": [0.3, 0.124, 0.0, 0.04, 0.9], "1600 to 1700": [0.1, 0.09, 0.0, 0.02, 0.3]}}, "dielectric_response": {"method": "Perturbation theory in r²SCAN+rVV10 by our DFT code, on a shifted 2×2×2 mesh, with the ions' part from the harmonic modes at Γ. One soft mode can dominate that part in a cell, so these are medians over every cell.", "known_error": "These weren't themselves checked against measurements. In 356 oxide cells both constants were a median 2% above those of a method in VASP, whose static constant erred by about 25% against measured oxides. That one was 1.6 to 1.8 times too high for five of nine films with much La or Zr, and only 0.4 to 0.6 of the four highest measured constants, those of Nb₂O₅, SrTa₂O₆, LaLuO₃ and a bismuth borate.", "electronic_dielectric_constant": 2.17, "static_dielectric_constant": 3.88, "mean_born_charges_e": {"Al": 2.63, "B": 2.24, "O": -1.59, "Si": 3.23}}, "run_times": ["r²SCAN+rVV10 relaxation, perturbation theory with a field and Allen–Feldman sums in our DFT code, 6 runs (96 to 104 atoms): 311 to 603 s each on 16 vCPUs (AMD EPYC)."]}